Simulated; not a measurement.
{"formula": "Ti5Ge", "space_group": "Cmmm", "property": "surface energy and work function", "of": {"face": "(1 1 0)", "terminations": ["Ti, with Ti at 0.63 Å, Ti at 1.27 Å, Ti at 1.91 Å and Ge at 2.52 Å beneath it as cut", "Ti, with Ge at 0.61 Å beneath it as cut"]}, "method": {"name": "r²SCAN on a slab", "program": "dft", "known_error": "In our r²SCAN tests on four faces of Fe and Ni, work functions were 0.25 to 1.0 eV too low, and Fe's mean surface energy matched measurement; other magnets' are untested."}, "notes": ["The slab was started in the crystal's magnetic order, and no other was tried at the face.", "The surface stress is rough: in our test on one face of a metal, it went from 0.8 to 1.9 N/m with the mesh and the thickness.", "The moments are sizes, for each element's outermost atoms, however deep those lie. Each is within a sphere whose radius is about 0.4 of its atom's shortest bond, so a change in that bond at the face changes the value by that alone.", "The cut breaks 37.9 Ti–Ti (2.75 to 3.05 Å) and 15.2 Ti–Ge (2.75 to 2.96 Å) bonds per nm², for the two new faces together.", "The slab's two sides differ, so its energy and stress are their means, and any pair of numbers is in the order of the terminations.", "The slab is bare and stoichiometric. A learned potential (PET-OMat) chose its cut and starting positions, from which r²SCAN relaxed it, with its middle held. A reconstruction may have been missed, and no other thickness was tried."], "caution": "The crystal's structure or ground state is in some doubt; see the notes after the results.", "structure": {"cell": {"a": 3.934, "b": 13.188, "c": 3.83}, "sites": [["Ti", "2a", 0, 0, 0], ["Ti", "4i", 0, 0.3382, 0], ["Ti", "4j", 0, 0.168, 0.5], ["Ge", "2c", 0.5, 0, 0.5]], "relaxed_in": "r²SCAN", "starting_structure": "a calculated one from the Alexandria database", "slab": {"atoms": 18, "thickness_A": 11.3, "surface_cell": {"a": 3.83, "b": 6.88, "gamma": 90.0}}}, "values": {"mean_surface_energy_J_per_m2": 1.9, "work_function_eV": [3.58, 3.55], "mean_tensile_surface_stress_averaged_over_directions_N_per_m": 2.0, "outer_atoms_move_out_from_slab_middle_A": [{"Ti": -0.09}, {"Ti": -0.2}], "moment_within_spheres_of_topmost_atoms_μB": [{"Ti": 1.06}, {"Ti": 0.99}], "their_moment_within_spheres_in_the_crystal_μB": [{"Ti": 0.55}, {"Ti": 0.41}]}, "ground_state": {"method": "r²SCAN", "program": "dft", "energy_above_hull_meV_per_atom": 67, "magnetic_order": "antiferromagnetic"}, "notes_on_the_results": {"notes": ["Another cut of this face gives 1.94 J/m².", "The remaining notes are on the crystal's structure and ground state.", "Only some starts reach its moments, and DFT often gives such a metal moments that the real one lacks, so this one's may not be real."]}, "run_times": {"this_property": ["The learned potential PET-OMat, first guess at the structure, which DFT may not use (6 atoms): 8 s on 4 vCPUs (Intel Xeon).", "The learned potential PET-OMat, screening and relaxations of candidate slabs, 3 runs (at most 96 atoms): from 38 s (1 face) to 2.3 min (13 faces) on 16 vCPUs, summing to 3.6 min.", "r²SCAN relaxation in a fixed cell (12 atoms, 100 k-points, spin-polarised, cell with vacuum, 4 steps): 3.8 min on 4 vCPUs (Intel Xeon Platinum 8375C).", "r²SCAN relaxation in a fixed cell, 3 runs (spin-polarised, cell with vacuum): from 1.9 min (18 atoms, 60 k-points, 7 steps) to 3.8 min (36 atoms, 25 k-points, 7 steps) on 16 vCPUs (AMD EPYC), summing to 8.5 min.", "r²SCAN single point, 3 runs (spin-polarised): from 96 s (6 atoms, 2,100 k-points) to 6.3 min (12 atoms, 210 k-points, cell with vacuum) on 4 vCPUs, summing to 9.9 min.", "r²SCAN single point, 5 runs (spin-polarised): from 52 s (6 atoms, 2,160 k-points) to 4.2 min (36 atoms, 64 k-points, cell with vacuum) on 16 vCPUs (AMD EPYC), summing to 12 min.", "Together these used 7.2 vCPU-hours.", "These runs were for 4 cuts of its faces together."]}}